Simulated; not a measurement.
{"formula": "Re2C", "space_group": "P6_3/mmc", "property": "the elastic constants, and the bulk, shear and Young's moduli", "method": {"name": "small strains, starting from the crystal as relaxed in r²SCAN+D3", "program": "our DFT code", "run_in": "r²SCAN+D3", "as_run": ["Our DFT code strained the relaxed crystal, in r²SCAN+D3."], "in_general": "The cell is strained slightly along each independent direction, its atoms are relaxed, and the elastic constants are read from the stresses, in the ground state's own method and magnetic order. The moduli are Hill's means for a dense polycrystal at 0 K. They say how a perfect crystal gives at first, and nothing of when it yields or breaks. Our DFT code, VASP or ABINIT gives the forces and stresses, and our own scripts fit the constants to them. Outside our DFT code they also relax the atoms, and they correct VASP's stress for its cutoff."}, "notes": ["Our DFT code strained the relaxed crystal, in r²SCAN+D3."], "values": {"bulk_modulus_in_GPa": 434, "shear_modulus_in_GPa": 289, "Young's_modulus_in_GPa": 709}, "structure": {"cell": {"a": 2.838, "c": 9.827}, "sites": [["Re", "4f", "1/3", "2/3", 0.6083], ["C", "2c", "1/3", "2/3", 0.25]], "relaxed_in": "r²SCAN+D3", "starting_structure": "a calculated one from the Materials Project"}, "notes_on_the_results": {"notes": ["Elastic constants in GPa (atoms relaxed under strains of about 2%, x along a and y in the plane of a and b): C₁₁ = 784, C₁₂ = 240, C₁₃ = 215, C₃₃ = 1015, C₄₄ = 273.", "A polycrystal, by Hill's mean: bulk modulus 434 GPa, shear modulus 289 GPa, Young's modulus 709 GPa, Poisson's ratio 0.23."]}, "run_times": {"this_calculation": ["Our DFT code, r²SCAN+D3 relaxation in a fixed cell for the elastic constants, 4 runs (6 atoms, 4,032 k-points): from 7 s (3 steps) to 97 s (5 steps) on 16 vCPUs, summing to 3.4 min."]}}